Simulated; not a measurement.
{"formula": "Cs2TlSbF6", "space_group": "R3", "property": "Bader charges", "method": {"name": "r²SCAN, with Bader's analysis of the density", "program": "our DFT code", "known_error": "In our tests on over 100 crystals, our DFT code's and VASP's mean charges of an element differed by 0.01 e in the median, and by about 0.3 e at most, in perchlorates, where our DFT code's match a calculation with all the electrons."}, "notes": ["A Bader charge is not an oxidation state: in a salt it's usually smaller, and in an alloy it also counts how the atoms share the space.", "Our own script averages the atoms' charges, and gives any maximum of the density on a bond between two like atoms of a non-metal or metalloid to those atoms.", "The values leave out spin–orbit coupling.", "The remaining notes are on the crystal's structure and ground state.", "Without spin–orbit coupling, the gap in r²SCAN of a halide of Tl or Pb is typically about 10% too narrow.", "With spin–orbit coupling a gap in r²SCAN is usually too narrow, so it needn't be nearer the real one than the gap without."], "structure": {"cell": {"a": 6.992, "c": 15.861}, "sites": [["Cs", "3a", 0, 0, 0], ["Cs", "3a", 0, 0, 0.4967], ["Tl", "3a", 0, 0, 0.2433], ["Sb", "3a", 0, 0, 0.7585], ["F", "9b", 0.1033, 0.3609, 0.8086], ["F", "9b", 0.1542, 0.7346, 0.3439]], "relaxed_in": "r²SCAN", "starting_structure": "a calculated one from the Alexandria database"}, "values": {"mean_charges_e": {"Cs": 0.91, "Tl": 0.84, "Sb": 2.21, "F": -0.81}, "mean_basin_volumes_Å3": {"Cs": 37.3, "Tl": 30.8, "Sb": 17.4, "F": 16.8}}, "ground_state": {"method": "r²SCAN", "program": "our DFT code", "energy_above_hull_meV_per_atom": 55, "magnetic_order": "none"}, "run_times": {"this_property": ["Our DFT code, r²SCAN single point with Bader charges (10 atoms, 162 k-points): 26 s on 4 vCPUs (Intel Xeon)."]}}